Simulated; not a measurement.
{"formula": "Y5SeS4", "space_group": "C2/m", "property": "orbital make-up of the electronic states", "method": {"name": "r²SCAN, with Löwdin's projections of the states", "program": "our DFT code", "known_error": "In our tests on 61 crystals, our DFT code and VASP agreed within 0.05 eV on a centre and 1 point on a share nine times in ten, but another choice of orbitals often changes a share by 10 to 60% of itself, and typically moves a centre by 0.1 eV, or by 0.3 for an early metal's d and 0.7 for a metal's p."}, "notes": ["Our DFT code projects the states on free atoms' orbitals, made orthogonal by Löwdin's method, and our own script averages over energy, so counts and shares are approximate.", "A shell's centre is the mean energy of the middle 80% of its filled states, over all its element's atoms, and its marks are the means around their 10% and 90% points. Its count includes its share of the bonds, so a formally empty shell has one too.", "Energies are from the Fermi level, and states are counted down to −17 eV. A shell may have gaps between its marks, so its centre is a mean and needn't be a level. Weight in a distant band can pull a mark far out, and the centre too.", "Densities of states are of both spins, and are converged to about 5%, except beside narrow peaks and in dips. Those at the Fermi level are averaged over about 0.1 eV, so beside a steep edge they take in its tail.", "The rest of the states lies in shells that aren't named, such as most elements' outer s, or in no orbital, as between the atoms. Most metals' empty p shells aren't projected on, so their neighbours' counts and shares take in part of that weight.", "The d shell of Y is wide enough to take in part of the neighbours' states, so its weight in the filled states and at the Fermi level can be too high.", "These states are calculated without spin–orbit coupling, which would split Se 4p."], "structure": {"cell": {"a": 13.079, "b": 3.938, "c": 9.663, "beta": 119.55}, "sites": [["Y", "2a", 0, 0, 0], ["Y", "4i", 0.2064, 0, 0.8081], ["Y", "4i", 0.3915, 0, 0.6049], ["Se", "2c", 0, 0, 0.5], ["S", "4i", 0.2022, 0, 0.2967], ["S", "4i", 0.4028, 0, 0.104]], "relaxed_in": "r²SCAN", "starting_structure": "a calculated one from the Alexandria database"}, "values": {"filled_shells": {"Y 4d": {"electrons_per_atom": 2.2, "centre_eV": null, "lower_mark_eV": null, "upper_mark_eV": -0.3}, "Se 4p": {"electrons_per_atom": 4.6, "centre_eV": -5.11, "lower_mark_eV": -6.5, "upper_mark_eV": -4.2}, "S 3p": {"electrons_per_atom": 4.6, "centre_eV": -5.62, "lower_mark_eV": -6.7, "upper_mark_eV": -4.7}}, "states_at_the_fermi_level_per_eV_per_atom": 0.45, "mean_states_per_eV_per_atom_in_ranges_from_the_fermi_level": {"−1.5 to 0 eV": 0.29, "−0.3 to 0 eV": 0.43, "0 to 0.3 eV": 0.48, "0 to 1.5 eV": 0.59}, "shares_at_the_fermi_level_percent": {"Y 4d": 83, "S 3p": 7, "Se 4p": 2, "the rest": 9}, "states_at_the_fermi_level_per_eV_per_atom_of_its_element": {"Y 4d": 0.75, "Se 4p": 0.081, "S 3p": 0.075}}, "ground_state": {"method": "r²SCAN", "program": "our DFT code", "energy_above_hull_meV_per_atom": 11, "magnetic_order": "none"}, "notes_on_the_results": {"notes": ["Part of Y 4d lies far down, among the s bands, which pull its lower mark down to −11.5 eV, and can pull its centre too, which comes out at −4.07 eV, so neither is given as a value.", "Within 1.5 eV of the Fermi level the density of states, per eV and atom and averaged over about 0.1 eV, is highest (0.77) at the upper end of that range. Within 1.5 eV of the Fermi level it is lowest (0.15) at the lower end of that range."]}, "run_times": {"this_property": ["Our DFT code, r²SCAN single point with density of states (10 atoms, 10×10×10 k-mesh, 18×18×18 k-mesh for the density of states): 2.0 min on 16 vCPUs (AMD EPYC)."]}}